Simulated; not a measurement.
{"formula": "TaTeBr9", "space_group": "P2_1/m", "property": "Bader charges", "method": {"name": "r²SCAN+rVV10, with Bader's analysis of the density", "program": "our DFT code", "known_error": "In our tests on over 100 crystals, our DFT code's and VASP's mean charges of an element differed by 0.01 e in the median, and by about 0.3 e at most, in perchlorates, where our DFT code's match a calculation with all the electrons."}, "notes": ["Sites are numbered by element in the order of the structure's list, and are given only where an element's atoms differ by 0.05 e or more.", "A Bader charge is not an oxidation state: in a salt it's usually smaller, and in an alloy it also counts how the atoms share the space.", "Our own script averages the atoms' charges, and gives any maximum of the density on a bond between two like atoms of a non-metal or metalloid to those atoms.", "The values leave out spin–orbit coupling.", "The remaining notes are on the crystal's structure and ground state.", "In a crystal of molecules, the gap in r²SCAN+rVV10 was typically 35 to 45% narrower than by G₀W₀ in our tests."], "values": {"mean_charges_e": {"Ta": 2.3, "Te": 1.43, "Br": -0.41}, "charges_of_unlike_sites_e": {"Br1": -0.49, "Br2": -0.43, "Br3": -0.32, "Br4": -0.5, "Br5": -0.43, "Br6": -0.32}, "mean_basin_volumes_Å3": {"Ta": 12.2, "Te": 20.6, "Br": 36.2}}, "structure": {"cell": {"a": 6.578, "b": 11.352, "c": 9.908, "beta": 103.42}, "sites": [["Ta", "2e", 0.1385, 0.25, 0.138], ["Te", "2e", 0.2603, 0.25, 0.5409], ["Br", "2e", 0.5026, 0.25, 0.3155], ["Br", "2e", 0.7797, 0.25, 0.0008], ["Br", "2e", 0.9627, 0.25, 0.6617], ["Br", "4f", 0.0347, 0.0947, 0.3066], ["Br", "4f", 0.2582, 0.0905, 0.0113], ["Br", "4f", 0.4655, 0.0833, 0.6766]], "relaxed_in": "r²SCAN+rVV10", "starting_structure": "a calculated one from the Materials Project"}, "ground_state": {"method": "r²SCAN+rVV10", "program": "our DFT code", "energy_above_hull_meV_per_atom": 5, "magnetic_order": "none"}, "run_times": {"this_property": ["Our DFT code, r²SCAN+rVV10 single point with Bader charges (22 atoms, 60 k-points): 24 s on 16 vCPUs (AMD EPYC)."]}}